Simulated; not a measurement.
{"formula": "CsNiAsO4", "space_group": "R-3", "property": "magnetic ground state among collinear orders", "method": {"name": "r²SCAN+U (U = 2.4 eV on Ni)", "program": "dft", "known_error": "On oxides and halides with a U in our tests, it told rightly whether a magnet has a net moment or is an antiferromagnet in 158 of 184, missed measured ordered moments by 0.3 μB on average, and gave an order to 10 of 11 that really have none. Its competing phases and elements may have used any of our builds. Put on one zero, their energies agreed within 0.13 meV per atom in nine of ten, but about one magnetic run in fifty ended in another state."}, "notes": ["The moments are spins alone, and a site's is that within a sphere whose radius is about 0.4 of its atom's shortest bond.", "A label such as O2 counts that element's sites, in the structure's order.", "In our tests on oxides of divalent Mn or Ni, the gap in r²SCAN with a U was mostly too narrow, by up to 1.8 eV."], "caution": "Some of these results are doubtful; see the notes after them.", "structure": {"cell": {"a": 5.058, "c": 31.317}, "sites": [["Cs", "6c", 0, 0, 0.2105], ["Ni", "6c", 0, 0, 0.3343], ["As", "6c", 0, 0, 0.0545], ["O", "6c", 0, 0, 0.108], ["O", "18f", 0.0087, 0.3461, 0.6291]], "relaxed_in": "r²SCAN+U (U = 2.4 eV on Ni)", "starting_structure": "a calculated one from the Open Quantum Materials Database"}, "values": {"magnetic_order": "antiferromagnetic", "kind_of_order_is_decided_in_this_method": true, "net_moment_μB_per_formula_unit": 0.0, "site_moments_μB": {"Ni": [1.72, -1.72], "O2": [0.05, -0.05, 0.0]}, "list_of_orders": [{"order": "the ground state's order (spins opposed in 1/3 of the Ni–Ni pairs at 2.92 Å and none at 10.38 Å)", "energy_meV_per_magnetic_atom": -4.8}, {"order": "spins opposed in 1/3 of the Ni–Ni pairs at 2.92 Å and all at 10.38 Å", "energy_meV_per_magnetic_atom": -4.8}, {"order": "spins opposed in all of the Ni–Ni pairs at 2.92 Å and none at 10.38 Å", "energy_meV_per_magnetic_atom": -3.0}, {"order": "spins opposed in all of the Ni–Ni pairs at 2.92 Å and all at 10.38 Å", "energy_meV_per_magnetic_atom": -3.0}, {"order": "parallel spins", "energy_meV_per_magnetic_atom": 0}]}, "ground_state": {"method": "r²SCAN+U", "program": "dft", "energy_above_hull_meV_per_atom": 0}, "notes_on_the_results": {"notes": ["By their coarse meshes of k-points, the list's energies can be several meV off.", "Spins are opposed in 1/3 of the Ni–Ni pairs at 2.92 Å. The spins form (101) layers 1.4 to 2.9 Å apart, two up and two down.", "This is the lowest state found from nine collinear starts. The list's distances and energies, per Ni, are from rougher runs with fewer k-points, on the structure relaxed from parallel spins. With the full k-points, and relaxed only where that promised a gain, this state lies 4.8 meV per Ni below parallel spins. Relaxing this order promised next to no gain, so its structure is the one to which the parallel start relaxed. The list leaves out further states, from 0.0 up."]}}